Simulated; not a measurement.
{"formula": "Ti2V3Al2", "space_group": "C2/m", "property": "Bader charges", "method": {"name": "r²SCAN, with Bader's analysis of the density", "program": "our DFT code", "known_error": "In our tests on over 100 crystals, our DFT code's and VASP's mean charges of an element differed by 0.01 e in the median, and by about 0.3 e at most, in perchlorates, where our DFT code's match a calculation with all the electrons."}, "notes": ["A Bader charge is not an oxidation state: in a salt it's usually smaller, and in an alloy it also counts how the atoms share the space.", "Our own script averages the atoms' charges, and gives any maximum of the density on a bond between two like atoms of a non-metal or metalloid to those atoms.", "Electrons between the atoms, as in an electride, count as an atom's unless the density has a maximum there.", "The remaining notes are on the crystal's structure and ground state.", "r²SCAN can give a metal moments that are too large, or that the real one lacks, and can choose the wrong order.", "r²SCAN's large moments on V made several metals' volumes over 5% too large in our tests."], "values": {"mean_charges_e": {"Ti": 0.84, "V": -0.18, "Al": -0.58}, "mean_basin_volumes_Å3": {"Ti": 12.4, "V": 15.8, "Al": 17.8}}, "structure": {"cell": {"a": 9.263, "b": 4.384, "c": 5.316, "beta": 92.38}, "sites": [["Ti", "4i", 0.2799, 0, 0.1652], ["V", "2a", 0, 0, 0], ["V", "4i", 0.1322, 0, 0.5912], ["Al", "4i", 0.4211, 0, 0.713]], "relaxed_in": "r²SCAN", "starting_structure": "a calculated one from the Alexandria database"}, "ground_state": {"method": "r²SCAN", "program": "our DFT code", "energy_above_hull_meV_per_atom": 43, "magnetic_order": "antiferromagnetic"}, "run_times": {"this_property": ["Our DFT code, r²SCAN single point with Bader charges (14 atoms, 392 k-points, spin-polarised): 92 s on 16 vCPUs (Intel Xeon)."]}}